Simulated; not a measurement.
{"formula": "Cu2MgSnSe4", "space_group": "P-42m", "property": "dielectric response", "method": {"name": "r²SCAN perturbation theory, at 0 K", "program": "dft", "known_error": "In our tests against measurements, in r²SCAN, electronic permittivities were typically 5% off (81 crystals)."}, "notes": ["HSE06, or a U, can also open a gap in a crystal that is really a metal, and an insulator's response then doesn't apply to it.", "The remaining notes are on the crystal's structure and ground state.", "The ground state's two gaps alone don't show whether spin–orbit coupling has inverted the bands.", "r²SCAN puts Cu's and Ag's filled d levels too high, so such a compound's gap is typically 0.6 to 1.1 eV too narrow, and can close."], "structure": {"cell": {"a": 5.795, "c": 5.714}, "sites": [["Cu", "2e", 0.5, 0, 0], ["Mg", "1b", 0.5, 0.5, 0.5], ["Sn", "1c", 0, 0, 0.5], ["Se", "4n", 0.2518, 0.2518, 0.2259]], "relaxed_in": "r²SCAN", "starting_structure": "a calculated one from the Open Quantum Materials Database"}, "values": {"static_permittivity": null, "electronic_permittivity": null, "ionic_permittivity": null, "refractive_index": null, "principal_refractive_indices": null, "birefringence": null, "reflectance_below_the_gap": null, "electronic_polarisability_Å3_per_formula_unit": null, "static_permittivity_tensor": null, "electronic_permittivity_tensor": null, "born_charges_e": null, "infrared_active_frequencies_cm-1": null, "permittivity_that_each_adds": null, "other_optical_frequencies_cm-1": null, "highest_polar_longitudinal_frequency_cm-1": null}, "ground_state": {"method": "r²SCAN", "program": "dft", "energy_above_hull_meV_per_atom": 25, "magnetic_order": "none"}, "notes_on_the_results": {"notes": ["No permittivity is given. In r²SCAN the crystal has no gap, so it screens a steady field completely.", "The crystal has no gap in r²SCAN, and a separate run found one of 0.46 eV in HSE06. Band gap in HSE06, with spin–orbit coupling: 0.40 eV, against 0.46 eV without it. With it the least direct gap is 0.56 eV."]}}